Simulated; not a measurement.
{"formula": "Ag2GaBSe4", "space_group": "I-4", "property": "Raman spectrum", "method": {"name": "harmonic modes at Γ, from force constants, Born charges and Raman tensors by perturbation theory in r²SCAN, with Placzek's formula for a powder's areas at 532 nm and 300 K, off resonance", "program": "The DFT code, with our own scripts for the modes, their symmetries and their areas", "known_error": "In our tests on 40 insulators, half of 110 measured Raman lines were met within 1.4%, and nine in ten within 7%; the line of largest area was the one that is measured strongest in 8 of 10 crystals (whose spectra we took from memory), and no efficiency was set against a measured one."}, "notes": ["Strongest means of largest area. Widths aren't calculated, and a narrow line may stand taller.", "Only a few kinds of bond are examined in naming a mode's motion, so it may also stretch others.", "Stability away from Γ wasn't calculated.", "The remaining notes are on the crystal's structure and ground state.", "r²SCAN puts Cu's and Ag's filled d levels too high, so such a compound's gap is typically 0.6 to 1.1 eV too narrow, and can close."], "caution": "Some of these results are doubtful; see the notes after them.", "structure": {"cell": {"a": 5.883, "c": 10.154}, "sites": [["Ag", "2a", 0, 0, 0], ["Ag", "2c", 0, 0.5, 0.25], ["Ga", "2b", 0, 0, 0.5], ["B", "2d", 0, 0.5, 0.75], ["Se", "8g", 0.1935, 0.2786, 0.6366]], "relaxed_in": "r²SCAN", "starting_structure": "a calculated one from the Alexandria database"}, "values": {"lines_allowed_by_symmetry": 15, "strongest_line_cm-1": 180, "strongest_line_percent_of_area": 42, "strongest_line_efficiency_1e-9_per_cm_per_sr": 3400, "total_efficiency_1e-9_per_cm_per_sr": 8200, "lines": [{"frequency_cm-1": 22, "symmetry": "E", "area_percent_of_strongest": null, "kinetic_energy_and_motion": "Ag 65%, Se 31%"}, {"frequency_cm-1": 57, "symmetry": "B", "area_percent_of_strongest": 9, "kinetic_energy_and_motion": "Ag 92%"}, {"frequency_cm-1": 67, "symmetry": "B", "area_percent_of_strongest": 16, "kinetic_energy_and_motion": "Ag 52%, Ga 24%, Se 23%"}, {"frequency_cm-1": 97, "symmetry": "E", "area_percent_of_strongest": 13, "kinetic_energy_and_motion": "Ag 55%, Se 26%, Ga 18%"}, {"frequency_cm-1": 141, "symmetry": "E", "area_percent_of_strongest": 37, "kinetic_energy_and_motion": "Se 61%, Ag 27%"}, {"frequency_cm-1": 158, "symmetry": "B", "area_percent_of_strongest": 6, "kinetic_energy_and_motion": "Se 62%, Ga 23%, Ag 15%"}, {"frequency_cm-1": 162, "symmetry": "A", "area_percent_of_strongest": "<1", "kinetic_energy_and_motion": "Se 100%; bends BSe₄ groups"}, {"frequency_cm-1": 175, "symmetry": "E", "area_percent_of_strongest": 15, "kinetic_energy_and_motion": "Se 67%, Ag 17%"}, {"frequency_cm-1": 180, "symmetry": "A", "area_percent_of_strongest": 100, "kinetic_energy_and_motion": "Se 100%; turns BSe₄ groups"}, {"frequency_cm-1": 195, "symmetry": "B", "area_percent_of_strongest": 3, "kinetic_energy_and_motion": "Se 91%; bends BSe₄ groups"}, {"frequency_cm-1": 232, "symmetry": "A", "area_percent_of_strongest": 13, "kinetic_energy_and_motion": "Se 100%; stretches B–Se symmetrically"}, {"frequency_cm-1": 246, "symmetry": "B", "area_percent_of_strongest": 3, "kinetic_energy_and_motion": "Se 61%, Ga 38%; stretches Ga–Se"}, {"frequency_cm-1": 246, "symmetry": "E", "area_percent_of_strongest": 2, "kinetic_energy_and_motion": "Se 57%, Ga 43%; stretches Ga–Se"}, {"frequency_cm-1": 513, "symmetry": "B", "area_percent_of_strongest": 11, "kinetic_energy_and_motion": "B 95%; stretches B–Se antisymmetrically"}, {"frequency_cm-1": 536, "symmetry": "E", "area_percent_of_strongest": 12, "kinetic_energy_and_motion": "B 94%; stretches B–Se antisymmetrically"}], "optical_modes_by_where_symmetry_allows_them": {"Raman": "3A", "Raman and infrared": "6B + 6E"}, "mean_electronic_permittivity": 7.96}, "ground_state": {"method": "r²SCAN", "program": "dft", "energy_above_hull_meV_per_atom": 29, "magnetic_order": "none"}, "notes_on_the_results": {"notes": ["Its lines under 50 cm⁻¹ aren't counted among the strongest, in the shares or in the efficiencies. They lie close to the laser's own line, and their areas go nearly as the inverse square of an unsure frequency. As calculated, and in percent of the strongest line above 50 cm⁻¹, the area is 4 at 22 cm⁻¹.", "In the vibration at 180 cm⁻¹, with the largest move of an atom taken as 0.1 Å, the first-order changes of length include +0.02 Å for B–Se (2.08 Å long), +0.08 Å for Ga–Se (2.43 Å long) and −0.07 to −0.05 Å for Ag–Se (2.62 to 2.70 Å long, and changing most at 2.62).", "With a least direct gap of only 1.37 eV in r²SCAN, the Raman strengths are rough, and in our test a gap of 1.2 eV gave ZnO the wrong strongest line. They grow fast as a gap narrows, so any error in the gap shows in them, and a laser of 2.33 eV that is near the real gap, or above it, gives other strengths, by resonance.", "Polar modes are given at their transverse frequencies, with only the Raman area that is scattered within about 15 cm⁻¹ of those. Their longitudinal and oblique waves scatter at other frequencies, up to 550 cm⁻¹, and are left out of the lines, the total and the shares."]}, "run_times": {"this_property": ["r²SCAN DFPT Γ-point phonons, permittivity and Born charges with their ground state (8 atoms, 128 k-points, 432-point k-mesh for the density and further k-points of its own for the field's response): 77 s on 16 vCPUs (AMD EPYC).", "r²SCAN DFPT Raman tensors and χ⁽²⁾ with their ground state (8 atoms, 4×4×4 k-mesh, 8×8×8 k-mesh for the density and further k-points of its own for the field's response): 4.4 min on 16 vCPUs (AMD EPYC).", "Together these used 90 vCPU-minutes."]}}